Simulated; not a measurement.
{"formula": "Sc2ZnAl3", "space_group": "P6_3/mmc", "property": "optical response and colour of a metal", "method": {"name": "r²SCAN", "program": "dft", "known_error": "In our tests on 21 metals, its reflectance near 633 nm missed the measured one by 4 percentage points in the median, but by 19 to 28 in copper, TiN and AuAl₂, and in an earlier test by 38 in VN."}, "notes": ["The spectrum is that of independent particles, without local fields or spin–orbit coupling. The free electrons' damping isn't calculated, but taken as 0.1 eV. The transitions between bands are smeared by 0.1 eV, and their lifetimes, which would smooth peaks and dips, are left out.", "A reflectance is a flat surface's at normal incidence, and the colour is that of its mirror reflection in daylight. They and ε are means over polarisations. The film is free-standing and has that mean ε, and the sunlight is AM1.5G. The sphere is far smaller than the wavelength, and a value for a range is a mean over photon energy.", "These are the figures of the magnetic order that is given, and can change much with that order. The plasma energy and colour can be far off if the moments are false.", "The lowest plasmon is taken as the first energy at which ε₁ rises through zero with an ε₂ under 2, or under 5 if that zero is sharp. The strongest peak of energy loss can lie far higher. Over 8 eV ε₁ often grazes zero, so the plasmon can be many eV wide, and another zero could have counted. Its energy hasn't been tested against measurement."], "caution": "The crystal's structure or ground state is in some doubt; see the notes after the results.", "values": {"unscreened_plasma_energy_of_free_electrons_eV": 3.89, "least_unscreened_plasma_energy_over_polarisations_eV": 3.7, "polarisation_of_plasmon_and_onset": "along c", "lowest_plasmon_eV": 14.82, "interband_onset_eV": null, "reflectance_percent": {"450 nm": 54, "550 nm": 54, "633 nm": 56, "650 nm": 57}, "permittivity_at_633_nm": {"ε1": -0.45, "ε2": 23}, "interband_ε2": {"0.5 eV": 65, "0.75 eV": 45, "1 eV": 26, "1.25 eV": 20, "1.5 eV": 22, "2 eV": 22, "3 eV": 15, "5 eV": 10}, "plasmonic_quality_−ε1/ε2_at_633_nm": 0.02, "colour_CIELAB": {"L*": 79, "a*": 1, "b*": 1, "C*": 1}, "sunlight_absorbed_by_an_opaque_piece_percent": 41, "daylight_through_a_10_nm_film_percent": 21, "width_of_hyperbolic_range_eV": 0.0, "absorption_of_a_small_sphere_in_water_um2_per_um3": {"400 to 700 nm": 14, "700 to 1350 nm": 5.7}, "mean_interband_ε2_from_800_to_2500_nm": 33}, "structure": {"cell": {"a": 5.351, "c": 8.513}, "sites": [["Sc", "4f", "1/3", "2/3", 0.0691], ["Zn", "2a", 0, 0, 0], ["Al", "6h", 0.8297, 0.6594, 0.25]], "relaxed_in": "r²SCAN", "starting_structure": "a calculated one from the Alexandria database"}, "ground_state": {"method": "r²SCAN", "program": "dft", "energy_above_hull_meV_per_atom": 17, "magnetic_order": "ferromagnetic", "kind_of_order_is_decided_in_this_method": false}, "notes_on_the_results": {"notes": ["The free electrons' plasma energy is 3.89 eV (3.7 across c and 4.2 along c). The plasmon is given for light polarised along c, where the crystal conducts best. That polarisation's ε₁ first rises through zero at 1.45 eV, but with an ε₂ of 21 that is too damped to count as a plasmon. The lowest zero that is sharp, or has little loss, is the plasmon at 14.82 eV.", "Up to 8 eV, the mean ε₂ of the transitions between bands has a local peak of 25 at 1.7 eV. For light polarised along c, the ε₂ of the transitions between bands is already over 1 at 0.3 eV, the lowest energy that is looked at, so no onset is given. A clear window, in which it stays under 1 just above the plasmon, is looked for only where the plasmon lies under 5 eV.", "At 633 nm, by axis, ε is 0.54 + 25i across c and −2.4 + 19i along c.", "The absorption of a small sphere of it in water has no strong, clear peak between 0.5 and 5 eV, but rises to 52 μm² per μm³ by 5 eV. The sphere's plasmon needs ε₁ near −3.5 and a small ε₂.", "From 1.58 eV to 2.08 eV, ε₁ is negative for one polarisation and positive for another, and that is the widest of several such stretches. But to count as hyperbolic it has to be larger in size than ε₂ in both, and no such range is 0.05 eV wide. Within that stretch it comes nearest at 1.75 eV, where ε is 4.2 + 26i across c and −3.6 + 23i along c.", "The remaining notes are on the crystal's structure and ground state.", "Another structure of this formula, one built by analogy with a form of Zr₂ZnAl₃, in space group R-3m, lies 15 meV per atom below the crystal.", "The magnetic order is undecided, since the lowest states are too close to rank with confidence. DFT often gives a metal weak moments that the real one lacks, so this one's may not be real."]}, "run_times": {"this_property": ["r²SCAN single point with independent-particle optics (12 atoms, 486 k-points, 129 bands, k·p interpolation between the k-points, spin-polarised): 49 s on 16 vCPUs (Intel Xeon)."]}}